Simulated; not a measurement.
{"step": "SiHCl3* → SiCl3* + H*", "covered_by": "acac*, 4 in the cell, or 2.6 a nm²", "abbreviations": {"acac": "acetylacetonate, C5H7O2"}, "face": "CoSi(100)", "about": "Part of a network of reactions for the thermal atomic layer deposition of CoSi on itself. The slab was cut from the crystal at rev-vdW-DF2's lattice (a = 4.419 Å), and is 7.5 Å thick, with its lowest 50% of atoms held and Co and Si outermost. In rev-vdW-DF2 it had the lowest surface energy, by only 1 to 3%, of 29 endings of 6 low-index faces that aren't polar, each in its smallest cell, at chemical potentials midway between those of the film's equilibria with its two neighbouring solids. In rev-vdW-DF2's tests of this slab with Cl, CO and an adatom, a finer k-mesh than the energies' moved an energy of adsorption by up to 0.008 eV (0.5%), a wider cell (where the site was the same) by 0.005 eV (0.3%), and more held layers by 0.01 eV (0.7%), where the percentages are of those energies' mean size. The clean slab has no moment in rev-vdW-DF2, but r²SCAN+rVV10 has a magnetic state that is 20 meV an atom lower, which isn't used.", "method": "Plane-wave PAW DFT in our DFT code. rev-vdW-DF2 made the structures and vibrations, from starts that learned potentials proposed, and r²SCAN+rVV10, optB88-vdW and RPBE are single points on those structures. optB88-vdW is close kin to rev-vdW-DF2, so their agreement shows little. RPBE has no dispersion, so it binds large fragments too weakly, to the slab and to each other. A star marks what is adsorbed. Energies are electronic, with no zero-point energy unless they say so. PET-MAD ran with D3 dispersion. The slab is Co64Si64, with its lowest 64 atoms held, in a cell of 1.56 nm² by 25 Å, with a dipole correction. Its k-mesh is 2×2 shifted for structures and 2×2 shifted for energies, which are extrapolated from a Gaussian smearing of 0.2 eV. Each energy had a search for lower electronic states. rev-vdW-DF2's also tested for a magnet, and the other methods have spin only where it found one. In a bond or a structure the slab's atoms are marked (s) and the layer's (l), and z is from the slab's highest atom under the layer alone. Atoms count as bonded within 1.22 times the sum of their covalent radii plus 0.1 Å, and hollows of different stacking aren't told apart. Wavenumbers are with the slab held still, so by the reduced mass the stretch of a bond to one of its atoms is too low, by up to about half where that atom is much the lighter. The layer is held still too, so the stretch of a heavy atom's bond to one of its light atoms can be several times too low. The layer's copies are spectators, and whatever the equation names is added to them. Every structure has that same count, which stay whole on the slab but are arranged anew, and its energy is taken against the layer alone, as its own search arranged it, which needn't be the lowest way. What is added can squeeze the spectators into the rest of a small cell, which can cost more than on a wide face at this coverage. Only a metal atom that is added, bare or in a complex, may bond to spectators, and not if one of its ligands is their like. Any other bond to one counts as another species, and so as another step. Whether such a layer would form, or last at a process's temperature, isn't tested here. Each reactant and product is at its lowest found, in a cell of its own with the whole layer. But SiHCl3* was sought by landing the free molecule, so a lower form may lie behind a barrier. A path may pass through such a form, and the values still count from the given one.", "the_layer_alone_in_rev-vdW-DF2": {"copies_by_their_bonds": {"C to 1 Co (×3); O to 1 Si (×2)": 1, "C to 1 Co (×2); O to 1 Si (×2)": 1, "C to 1 Co; C to 1 Co and 1 Si; O to 1 Si (×2)": 1, "O to 1 Co; O to 1 Si": 1}}, "search": "The learned potential PET-MAD began 18 scans and 40 guesses with the bonds half made, tried tops in 160 further arrangements of the spectators, and refined the lowest. DFT tried 1 of its lowest paths, and a lower one may exist. Moves between sites, of the spectators too, are taken to be faster than the step.", "known_errors": ["Against 15 barriers of small molecules on Ru, Rh, Ir and NiAl, derived from measurements (three are those of functionals that match molecular beams, one of them RPBE), the mean absolute error was 0.41 eV (46% of the mean size) in rev-vdW-DF2, 0.50 (55%) in r²SCAN+rVV10, 0.35 (39%) in optB88-vdW and 0.16 (18%) in RPBE. On average rev-vdW-DF2 put the 7 from the gas 0.56 eV (77%) too low, the 5 splittings on the surface 0.29 eV (31%) too low and the 3 recombinations 0.28 eV (22%) too high. In rev-vdW-DF2, 29 differences between them of over 0.2 eV (0.87 on average) were 58% off, and 86% had the right sign. So rev-vdW-DF2 missed our pass mark (0.2 eV and 25%, with differences under 50% off and 85% right in sign). RPBE met it. Trends between faces are barely tested. No measured case had a halogen, a precursor or a large ligand, or was on Mo or a silicide.", "That check is of clean faces. Among spectators only two values were checked, water's binding among O on Ru and CO's barrier to burning among O on Rh (with 0.44 of a layer, against the measured 0.5), and the mean absolute error was 0.18 eV (20% of the mean size) in rev-vdW-DF2, 0.33 (37%) in r²SCAN+rVV10, 0.18 (21%) in optB88-vdW and 0.27 (30%) in RPBE. These are too few for a pass.", "A lower arrangement may exist. A fragment that is no step's reactant has seldom had such a start.", "Of 161 random states and tops on covered faces, a search twice as long from another seed found one lower by over 0.1 eV for 29 (18%), by 1.12 eV at most, and only a higher one for 25. It found one for 1 of the 2 that had none.", "In 14 random cases with no spin in the narrower cells, VASP's r²SCAN+rVV10 gave the saddles' heights over their two ends within 0.008 eV of this program's on average (1.0% of their mean size), and 0.04 eV at worst."], "outcome": "The top is a saddle that was converged on DFT's forces, with a negative curvature along its mode. DFT relaxations from its two sides gave the structures before and after it. Those could stop at 0.05 eV/Å, so either may be a shelf and no true minimum. It's the highest point of a path of several stages, not all of which DFT followed. The reactants are still whole on both sides of this saddle, so it only changes how they're bound. A further search went on from there towards the products, and its top lies 0.47 eV lower in rev-vdW-DF2.", "top_above_the_reactants_eV": {"covered": {"rev-vdW-DF2": 0.97, "r²SCAN+rVV10": 1.04, "optB88-vdW": 0.94, "RPBE": 1.4, "range": "0.46 eV, 42% of their mean size (0.10 eV without RPBE)"}, "clean": {"r²SCAN+rVV10": -0.05, "optB88-vdW": 0.15, "RPBE": 0.04}}, "top_above_the_free_molecule_eV": {"covered": {"rev-vdW-DF2": 0.44, "r²SCAN+rVV10": 0.48, "optB88-vdW": 0.25, "RPBE": 1.6, "range": "1.35 eV, 195% of their mean size (0.23 eV without RPBE)", "signs": "agree"}, "clean": {"r²SCAN+rVV10": -1.32, "optB88-vdW": -1.04, "RPBE": 0.04}}, "rates": {"about": "By transition-state theory, at kT/h over the highest in free energy of the top and the two sides, with no tunnelling, diffusion or count of equivalent paths. Where two fragments meet, a constant is per site, and is to be multiplied by both coverages. The adsorbate's atoms vibrate harmonically on a rigid slab, with imaginary modes and those under 50 cm⁻¹ raised to that, which understates the entropy of what is loosely bound. They leave out the layer's own vibrations and the entropy of its arrangements. The products apart have no energy here, so no rise to them is counted.", "°C": [200, 300, 400], "forward": {"rev-vdW-DF2_zero_point_change_to_the_top_eV": -0.07, "rev-vdW-DF2_prefactor_over_the_top_at_300_°C_per_s": "1.7e+11", "log10_rate_constant_per_s": {"rev-vdW-DF2": [1.6, 3.3, 4.5], "r²SCAN+rVV10": [0.9, 2.7, 4.0], "optB88-vdW": [1.9, 3.5, 4.7], "RPBE": [-2.9, -0.4, 1.3], "range": [4.8, 3.9, 3.4], "range_without_RPBE": [1.0, 0.8, 0.7]}}, "from_the_gas": {"about": "Of an ideal gas that is trapped at every collision, and then either leaves or takes this step, on 15 sites a nm². It assumes a free way to where the path begins, which may be a ready hole in the layer, so the real chance may be orders of magnitude lower.", "collisions_per_site_and_s_at_10_Pa": [6900.0, 6300.0, 5800.0], "log10_chance_per_collision_if_the_way_in_is_free": {"rev-vdW-DF2": [-9.4, -8.5, -7.8], "r²SCAN+rVV10": [-9.9, -8.9, -8.1], "optB88-vdW": [-7.3, -6.8, -6.4], "RPBE": [-21.8, -18.7, -16.5], "range": [14.5, 11.9, 10.1], "range_without_RPBE": [2.6, 2.1, 1.7]}}}, "in_rev-vdW-DF2": {"apart": {"SiHCl3*": "it lies clear of the slab", "H*": "H to 2 Co"}, "along_the_path": {"before": {"eV_against_the_top_on_the_structures_mesh": -0.45, "parting_Si2–H3_Å": 1.47, "bonded": "Cl to 1 Co"}, "top": {"eV_against_the_top_on_the_structures_mesh": 0.0, "parting_Si2–H3_Å": 1.57, "bonded": "Si to 1 Si; Cl to 1 Co"}, "after": {"eV_against_the_top_on_the_structures_mesh": -0.61, "parting_Si2–H3_Å": 1.86, "bonded": "Si to 1 Co and 1 Si; H to 1 Co; Cl to 1 Co"}}, "at_the_top": {"bonds_to_the_slab_Å": {"Si2–Si(s)": [2.93], "Cl5–Co(s)": [2.36]}, "own_bonds_Å": {"Cl1–Si2": 2.1, "Si2–H3": 1.57, "Si2–Cl4": 2.08, "Si2–Cl5": 2.13}, "bader_charge_e": -0.15, "bader_charges_e": {"Cl1": -0.72, "Si2": 2.53, "H3": -0.55, "Cl4": -0.73, "Cl5": -0.67}, "work_function_eV": {"the_layer_alone": 3.63, "with_it": 3.61}, "wavenumbers_cm-1": "101i 62 84 92 104 132 169 188 227 360 445 482 524 809 1468", "to_the_nearest_spectators_Å": ["Cl1–H(l) 2.58", "Cl4–H(l) 2.61", "Si2–O(l) 3.19"], "structure_Å": "Cl1 0.00 0.00 4.29; Si2 -0.55 -0.76 2.41; H3 -1.25 0.42 1.66; Cl4 -1.83 -2.34 2.87; Cl5 1.28 -1.79 2.03; Si(s) -1.08 -1.71 -0.31; Co(s) 1.06 -2.59 -0.18; H(l) -2.41 0.92 4.21; H(l) -4.41 -2.17 2.50; O(l) 1.53 1.50 1.56"}}, "notes": ["SiHCl3* is bound differently on the clean face (Si to 1 Co; Cl to 1 Co (×2)), so the two faces' values are of unlike states.", "Some of the clean face's values are from a cell of another width.", "On the clean face, the Si–H distance is already 1.96 Å in the minimum before the saddle, which is past what counts as a bond. ", "Where a top lies below the reactants or the products, the barrier is only the rise to the higher of those.", "In RPBE the reactant lies above the free molecule at this structure, so barriers and rates from that state mean little there."], "doubts": ["Some of these results are doubtful; see the notes after them."], "notes_on_the_results": {"doubts": ["SiHCl3* on the clean face has a pose 0.54 eV lower in rev-vdW-DF2 that counts as broken, though its Si–H distance is only 1.91 Å, so its energy depends on where a bond is taken to end.", "In rev-vdW-DF2 4 of 5 starts of SiHCl3* on the clean face didn't stay as they were. The lowest of those became SiCl3* + H*, 0.54 eV below the given state, which may be short-lived.", "On PET-MAD 16 of 112 starts of SiHCl3* on the clean face broke up, so it may split as it lands. Its state is only the lowest that stayed whole."]}, "run_times": ["a search for a fragment's layers with the learned potential PET-MAD (268 atoms): 9,609 s on 16 vCPUs (AMD EPYC).", "anneals by molecular dynamics, and relaxations with a learned potential, and not DFT (184 atoms): 136 s on one shared H100.", "relaxations with a learned potential, and not DFT (184 atoms): 2 s on one shared H100.", "rev-vdW-DF2 relaxation of a slab in our DFT code, 4 runs (184 atoms): 421 to 984 s each on 16 vCPUs (AMD EPYC).", "rev-vdW-DF2 single point on a slab in our DFT code, with a search for lower electronic states, 4 runs (184 to 189 atoms): 63 to 2,833 s each on 16 vCPUs (AMD EPYC, Intel Xeon).", "a search for a fragment's poses with the learned potential PET-MAD (133 atoms): 1,006 s on 16 vCPUs (AMD EPYC).", "a search for a step's saddles with the learned potential PET-MAD, 3 runs (133 to 189 atoms): 3,218 to 7,081 s each on 16 vCPUs (AMD EPYC, Intel Xeon).", "a search for a fragment's poses among spectators with the learned potential PET-MAD (189 atoms): 1,671 s on 16 vCPUs (Intel Xeon).", "rev-vdW-DF2 search for a saddle and its ends in our DFT code, with the learned potential PET-MAD choosing the steps, 2 runs (189 atoms): 1,222 to 2,571 s each on 16 vCPUs (AMD EPYC).", "r²SCAN+rVV10 single point on a slab in our DFT code, with a search for lower electronic states, 2 runs (184 to 189 atoms): 225 to 292 s each on 16 vCPUs (AMD EPYC).", "optB88-vdW single point on a slab in our DFT code, with a search for lower electronic states, 2 runs (184 to 189 atoms): 78 to 141 s each on 16 vCPUs (AMD EPYC, Intel Xeon).", "RPBE single point on a slab in our DFT code, with a search for lower electronic states, 2 runs (184 to 189 atoms): 47 to 103 s each on 16 vCPUs (AMD EPYC, Intel Xeon).", "rev-vdW-DF2 force constants of an adsorbate by finite differences in our DFT code (189 atoms): 805 s on 16 vCPUs (AMD EPYC)."]}